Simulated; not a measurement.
{"formula": "Ba4SrSn5O15", "space_group": "P4/mmm", "property": "electric field gradients and quadrupole couplings", "method": {"name": "r²SCAN", "program": "dft", "known_error": "In our tests on 74 crystals, 83 quadrupole couplings of various elements lay typically 10% from the measured ones, and within 25% four times in five, though small ones can be far off."}, "notes": ["The gradients are for atoms at rest. Vzz is the tensor's principal value of largest size. A coupling is the size of eQVzz/h, for the isotope's tabulated quadrupole moment Q (Stone, IAEA, INDC(NDS)-0833, 2021). A site's number counts its element's sites in the structure's order.", "Spin–orbit coupling is left out, which can move the gradients at and beside Sn. In our tests it moved some heavy elements' by next to nothing, and Bi's in Bi₂Se₃ by over half.", "The remaining notes are on the crystal's structure and ground state.", "The gap of an oxide of Zn, Cd, In or tetravalent Sn in r²SCAN is often half the real one."], "values": {"sites": {"Ba1": {"Vzz_1e21_V_per_m2": 0.097, "asymmetry": 0.0, "isotope": "137Ba", "quadrupole_coupling_size_MHz": 0.551, "highest_NQR_line_MHz": 0.275}, "Ba2": {"Vzz_1e21_V_per_m2": 0.104, "asymmetry": 0.0, "isotope": "137Ba", "quadrupole_coupling_size_MHz": 0.595, "highest_NQR_line_MHz": 0.297}, "Sr": {"Vzz_1e21_V_per_m2": -0.17, "asymmetry": 0.0, "isotope": "87Sr", "quadrupole_coupling_size_MHz": 1.26, "highest_NQR_line_MHz": 0.209}, "Sn1": {"Vzz_1e21_V_per_m2": 0.83, "asymmetry": 0.0}, "Sn2": {"Vzz_1e21_V_per_m2": -1.33, "asymmetry": 0.0}, "Sn3": {"Vzz_1e21_V_per_m2": 0.78, "asymmetry": 0.0}, "O1": {"Vzz_1e21_V_per_m2": 9.56, "asymmetry": 0.0, "Vzz_axis": "along c (towards a neighbouring Sn)", "isotope": "17O", "quadrupole_coupling_size_MHz": 5.92, "highest_NQR_line_MHz": 1.78}, "O2": {"Vzz_1e21_V_per_m2": 10.5, "asymmetry": 0.01, "Vzz_axis": "at right angles to c (towards a neighbouring Sn)", "isotope": "17O", "quadrupole_coupling_size_MHz": 6.48, "highest_NQR_line_MHz": 1.94}, "O3": {"Vzz_1e21_V_per_m2": 10.3, "asymmetry": 0.0, "Vzz_axis": "along c (towards a neighbouring Sn)", "isotope": "17O", "quadrupole_coupling_size_MHz": 6.4, "highest_NQR_line_MHz": 1.92}, "O4": {"Vzz_1e21_V_per_m2": 10.4, "asymmetry": 0.0, "Vzz_axis": "along c (towards a neighbouring Sn)", "isotope": "17O", "quadrupole_coupling_size_MHz": 6.45, "highest_NQR_line_MHz": 1.93}, "O5": {"Vzz_1e21_V_per_m2": 9.75, "asymmetry": 0.02, "Vzz_axis": "at right angles to c (towards a neighbouring Sn)", "isotope": "17O", "quadrupole_coupling_size_MHz": 6.04, "highest_NQR_line_MHz": 1.81}, "O6": {"Vzz_1e21_V_per_m2": 10.4, "asymmetry": 0.01, "Vzz_axis": "at right angles to c (towards a neighbouring Sn)", "isotope": "17O", "quadrupole_coupling_size_MHz": 6.46, "highest_NQR_line_MHz": 1.94}}}, "structure": {"cell": {"a": 4.117, "c": 20.585}, "sites": [["Ba", "2g", 0, 0, 0.1979], ["Ba", "2g", 0, 0, 0.3994], ["Sr", "1a", 0, 0, 0], ["Sn", "1d", 0.5, 0.5, 0.5], ["Sn", "2h", 0.5, 0.5, 0.098], ["Sn", "2h", 0.5, 0.5, 0.2989], ["O", "1c", 0.5, 0.5, 0], ["O", "2e", 0, 0.5, 0.5], ["O", "2h", 0.5, 0.5, 0.1985], ["O", "2h", 0.5, 0.5, 0.3995], ["O", "4i", 0, 0.5, 0.0963], ["O", "4i", 0, 0.5, 0.2988]], "relaxed_in": "r²SCAN", "starting_structure": "a calculated one from the Materials Project"}, "ground_state": {"method": "r²SCAN", "program": "dft", "energy_above_hull_meV_per_atom": 7, "magnetic_order": "none"}, "notes_on_the_results": {"notes": ["By Löwdin's projections, O2's p orbital along the axis of Vzz holds 1.52 electrons, and the two across it 1.78 each on average; O4's p orbital along the axis of Vzz holds 1.52 electrons, and the two across it 1.78 each on average; O6's p orbital along the axis of Vzz holds 1.52 electrons, and the two across it 1.78 each on average. These counts move charge from anions to cations, so they compare only between sites with like neighbours, and to about 0.03 electron. In our tests such counts followed large changes of a gradient, but not always those of about 10%."]}, "run_times": {"this_property": ["r²SCAN single point with electric field gradients (25 atoms, 128 k-points): 21 s on 4 vCPUs (AMD EPYC).", "r²SCAN single point (25 atoms, 128 k-points): 38 s on 4 vCPUs (AMD EPYC).", "Together these used 3.9 vCPU-minutes."]}}